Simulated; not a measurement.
{"formula": "BaBS3", "space_group": "P1", "property": "piezoelectric response", "method": {"name": "r²SCAN+rVV10, from the Berry phases and stresses of strained cells, the Born charges and the vibrations at Γ, at 0 K, with the response to a field in r²SCAN", "program": "dft", "known_error": "In our tests of r²SCAN on three crystals like wurtzite, d₃₃ was 2 to 20% from the measured one, and a soft crystal's coefficients, or those whose electrons' and atoms' parts largely cancel, can be much further off."}, "notes": ["The coefficients are the independent ones of one domain, in Voigt's notation, with x along a and y in the plane of a and b. e is for a held strain, and d for a free crystal. Both change sign in the inverted crystal.", "The remaining notes are on the crystal's structure and ground state.", "The gap in r²SCAN+rVV10 is typically 20 to 30% too narrow, by our tests."], "structure": {"cell": {"a": 4.38, "b": 6.617, "c": 9.372, "alpha": 70.56, "beta": 78.41, "gamma": 89.7}, "sites": [["Ba", "1a", 0, 0, 0], ["Ba", "1a", 0.2081, 0.6814, 0.5655], ["B", "1a", 0.2783, 0.3272, 0.232], ["B", "1a", 0.5497, 0.592, 0.8777], ["S", "1a", 0.3848, 0.5874, 0.0752], ["S", "1a", 0.42, 0.0743, 0.2376], ["S", "1a", 0.5927, 0.3672, 0.8095], ["S", "1a", 0.638, 0.8687, 0.751], ["S", "1a", 0.8134, 0.6377, 0.3421], ["S", "1a", 0.9913, 0.3358, 0.3994]], "relaxed_in": "r²SCAN+rVV10", "starting_structure": "a calculated one from the Alexandria database"}, "values": {"largest_longitudinal_e_C_per_m2": 0.29, "largest_longitudinal_d_pC_per_N": 14.1, "largest_shear_d_pC_per_N": 30.8, "size_of_hydrostatic_d_pC_per_N": 2.6, "largest_longitudinal_g_mV_m_per_N": 165, "largest_thickness_coupling_k2_percent": 1.8, "largest_shear_thickness_coupling_k2_percent": 5.6, "largest_clamped_film_e31f_C_per_m2": 0.47, "largest_harvesting_figure_GPa": 2.7, "e_C_per_m2": {"e11": -0.05, "e12": 0.06, "e13": -0.03, "e14": -0.14, "e15": 0.01, "e16": 0.09, "e21": 0.04, "e22": -0.04, "e23": -0.01, "e24": 0.07, "e25": -0.36, "e26": -0.02, "e31": -0.03, "e32": 0.11, "e33": -0.05, "e34": 0.01, "e35": 0.04, "e36": -0.07}, "d_pC_per_N": null}, "ground_state": {"method": "r²SCAN+rVV10", "program": "dft", "energy_above_hull_meV_per_atom": 55, "magnetic_order": "none"}, "notes_on_the_results": {"notes": ["Elastic constants, with the atoms free and no field: C₁₁ = 48.6, C₁₂ = 19.8, C₁₃ = 21.2, C₂₂ = 58.7, C₂₃ = 18.0, C₃₃ = 60.7, C₄₄ = 18.7, C₅₅ = 13.4 and C₆₆ = 6.5 GPa, among others.", "The longitudinal e is largest in size along (x, y, z) = (−0.61, 0.60, 0.51), at +0.29 C/m². Of that, −0.04 comes from the electrons with the atoms held, and +0.33 from the atoms' shifts.", "A plate's most nearly longitudinal thickness vibration has a coupling k² of up to 1.8%, with the plate's normal along (x, y, z) = (−0.70, −0.58, 0.42). Along it, the static permittivity with the cell held is 9.1, and the stiffness against stretching is 36 GPa. A shear thickness vibration's k² is up to 5.6%, with the normal along (x, y, z) = (−0.67, 0.73, −0.08). Its motion is along (x, y, z) = (−0.31, −0.19, 0.93), with an e of 0.30 C/m² in size and a stiffness at zero field of 19.4 GPa. The static permittivity along that normal is 8.9.", "In a film that its substrate holds in the plane, the transverse coefficient e₃₁,f, which is the charge on its faces for a stretch in the plane, is up to 0.47 C/m² in size, with the film's normal along (x, y, z) = (0.34, −0.82, 0.47). With that normal, e₃₁,f is −0.47 C/m² for a stretch along (x, y, z) = (0.71, −0.11, −0.70), against +0.04 for one across that. Of the −0.47, −0.02 comes from the electrons with the atoms held, and −0.45 from the atoms' shifts. The harvesting figure e₃₁,f²/ε is up to 2.7 GPa, with the normal along (x, y, z) = (0.38, −0.78, 0.50), where e₃₁,f is 0.46 C/m² in size and the film's relative permittivity is 9.1.", "The strain coefficients d are too unsure to count one by one, since together they would change by more than a quarter with C₁₁, C₂₂, … C₆₆ each 1 GPa stiffer and the vibrations stiffer by their likely error. Most of that change comes from the vibrations, the lowest of which is at 54 cm⁻¹. The largest longitudinal d is less sensitive, and is 14.1 pC/N in size, with the field along (x, y, z) = (−0.70, −0.56, 0.44). A plate's largest voltage coefficient g is less sensitive, and is 165 mV m/N in size, with the field along (x, y, z) = (−0.72, −0.53, 0.45). The largest shear coefficient is less sensitive, and is 30.8 pC/N in size, with the field along (x, y, z) = (0.00, −1.00, 0.10). The hydrostatic coefficient, which is the polarisation that an equal pressure on all sides gives, is less sensitive, and is 2.6 pC/N in size."]}, "run_times": {"this_property": ["r²SCAN+rVV10 finite-difference Γ-point phonons with their ground state (10 atoms, 72 k-points): 9 s on one H100 GPU.", "r²SCAN DFPT permittivity and Born charges with their ground state (10 atoms, 72 k-points, further k-points of its own for the field's response): 17 s on 16 vCPUs (AMD EPYC).", "r²SCAN+rVV10 single point with Berry-phase polarisation, 13 runs (10 atoms, 160 k-points): 10 to 18 s each on 16 vCPUs (AMD EPYC), summing to 2.5 min.", "Together these used 45 vCPU-minutes and 9 s of an H100."]}}